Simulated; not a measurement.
{"formula": "C14H14Cl2N2O4", "space_group": "P2_1", "property": "orbital make-up of the electronic states", "method": {"name": "r²SCAN+rVV10, with Löwdin's projections of the states", "program": "our DFT code", "known_error": "In our tests on 61 crystals, our DFT code and VASP agreed within 0.05 eV on a centre and 1 point on a share nine times in ten, but another choice of orbitals often changes a share by 10 to 60% of itself, and typically moves a centre by 0.1 eV, or by 0.3 for an early metal's d and 0.7 for a metal's p."}, "notes": ["Our DFT code projects the states on free atoms' orbitals, made orthogonal by Löwdin's method, and our own script averages over energy, so counts and shares are approximate.", "A shell's centre is the mean energy of the middle 80% of its filled states, over all its element's atoms, and its marks are the means around their 10% and 90% points. Its count includes its share of the bonds, so a formally empty shell has one too.", "Energies are from the valence-band top, and states are counted down to −12 eV. A shell may have gaps between its marks, so its centre is a mean and needn't be a level. Weight in a distant band can pull a mark far out, and the centre too.", "The shares of the highest filled and the lowest empty state are means over any states that are degenerate with them. Those within 0.3 eV can differ, since a flatter band nearby can outweigh that state.", "The rest of the states lies in shells that aren't named, such as most elements' outer s, or in no orbital, as between the atoms.", "The remaining notes are on the crystal's structure and ground state.", "In a crystal of molecules, the gap in r²SCAN+rVV10 was typically 35 to 45% narrower than by G₀W₀ in our tests."], "caution": "Some of these results are doubtful; see the notes after them.", "structure": {"cell": {"a": 10.995, "b": 4.513, "c": 15.186, "beta": 103.08}, "sites": [["C", "2a", 0.0396, 0.0108, 0.2782], ["C", "2a", 0.1199, 0.854, 0.2245], ["C", "2a", 0.1475, 0.4411, 0.5907], ["C", "2a", 0.1618, 0.4971, 0.6924], ["C", "2a", 0.2373, 0.7545, 0.9479], ["C", "2a", 0.2482, 0.5659, 0.0321], ["C", "2a", 0.2519, 0.2332, 0.5847], ["C", "2a", 0.2765, 0.0978, 0.5083], ["C", "2a", 0.2878, 0.356, 0.742], ["C", "2a", 0.3302, 0.1844, 0.6691], ["C", "2a", 0.3675, 0.1214, 0.8885], ["C", "2a", 0.3785, 0.9079, 0.5185], ["C", "2a", 0.4337, 0, 0.6794], ["C", "2a", 0.4566, 0.8593, 0.6033], ["H", "2a", 0.0758, 0.8801, 0.1529], ["H", "2a", 0.0553, 0.3489, 0.561], ["H", "2a", 0.1272, 0.6195, 0.2419], ["H", "2a", 0.1555, 0.6494, 0.5557], ["H", "2a", 0.1577, 0.7318, 0.7073], ["H", "2a", 0.1927, 0.061, 0.8152], ["H", "2a", 0.2172, 0.1396, 0.4421], ["H", "2a", 0.2583, 0.711, 0.0908], ["H", "2a", 0.3313, 0.4269, 0.0428], ["H", "2a", 0.3548, 0.5309, 0.7689], ["H", "2a", 0.3978, 0.7957, 0.46], ["H", "2a", 0.4192, 0.8713, 1.0041], ["H", "2a", 0.4639, 0.213, 0.3904], ["H", "2a", 0.4959, -0.0317, 0.7453], ["O", "2a", 0.0617, 0.2437, 0.3175], ["O", "2a", 0.0641, 0.3522, 0.7259], ["O", "2a", 0.145, 0.7628, 0.8859], ["O", "2a", 0.4709, 0.2433, 0.9013], ["N", "2a", 0.2738, 0.1722, 0.8174], ["N", "2a", 0.344, 0.917, 0.9518], ["Cl", "2a", 0.1159, 0.3373, 0.0257], ["Cl", "2a", 0.2729, 1.0072, 0.2448]], "relaxed_in": "r²SCAN+rVV10", "starting_structure": "a measured one from the Crystallography Open Database"}, "values": {"filled_shells": {"C 2p": {"electrons_per_atom": 2.6, "centre_eV": -4.98, "lower_mark_eV": -8.8, "upper_mark_eV": -1.2}, "H 1s": {"electrons_per_atom": 0.6, "centre_eV": -5.75, "lower_mark_eV": -9.7, "upper_mark_eV": -2.3}, "O 2p": {"electrons_per_atom": 4.5, "centre_eV": -3.82, "lower_mark_eV": -7.8, "upper_mark_eV": -1.3}, "N 2p": {"electrons_per_atom": 3.7, "centre_eV": -5.71, "lower_mark_eV": -10.4, "upper_mark_eV": -1.1}, "Cl 3p": {"electrons_per_atom": 5.1, "centre_eV": -2.75, "lower_mark_eV": -5.7, "upper_mark_eV": -1.6}}, "shares_within_0.3_eV_of_the_valence_band_top_percent": {"C 2p": 91, "H 1s": 6, "N 2p": 1, "O 2p": 1, "the rest": 1}, "shares_within_0.3_eV_of_the_conduction_band_bottom_percent": {"C 2p": 55, "O 2p": 26, "N 2p": 7, "H 1s": 6, "Cl 3p": 1, "the rest": 5}, "shares_of_the_highest_filled_state_percent": {"C 2p": 92, "H 1s": 6, "N 2p": 1, "O 2p": 1, "the rest": 1}, "shares_of_the_lowest_empty_state_percent": {"C 2p": 56, "O 2p": 25, "N 2p": 8, "H 1s": 5, "Cl 3p": 1, "the rest": 5}}, "ground_state": {"method": "r²SCAN+rVV10", "program": "our DFT code", "energy_above_hull_meV_per_atom": 249, "magnetic_order": "none"}, "notes_on_the_results": {"notes": ["What a shell has below the lowest energy that is counted, as in the 2s bands of N, O and F, is left out, so its count can be short. That limit may run through a band here, so the marks and centres of N 2p may depend on it.", "The remaining notes are on the crystal's structure and ground state.", "Its volume ends 7% smaller than in the measured structure from which it began. The calculation leaves out thermal and zero-point expansion."]}, "run_times": {"this_property": ["Our DFT code, r²SCAN+rVV10 single point with density of states (72 atoms, 54 k-points, 288-point k-mesh for the density of states): 7.3 min on 16 vCPUs (Intel Xeon)."]}}